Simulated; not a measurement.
{"formula": "NaCo(SO4)F·2H2O", "space_group": "P2_1/m", "property": "electronic permittivity and Born charges", "method": {"name": "HSE06 perturbation theory, with the ions held, on the structure from r²SCAN+U (U = 2.3 eV on Co), in its magnetic order", "program": "dft", "known_error": "In our tests of HSE06 on 15 magnetic insulators, beside four in which it gave no value or didn't finish, the electronic permittivity was typically 6% from the measured one, and no crystal's mean error was much over 10%, except in two compounds of Eu, whose values were 20 and 51% too high, but no tested crystal was molecular or hydrogen-bonded."}, "notes": ["The indices and the reflectance, at normal incidence, hold well below the gap and above the vibrations, and the polarisability is by Clausius and Mossotti's relation. A single permittivity is a mean over directions, and the single index and the reflectance follow from the mean electronic permittivity. The principal indices are listed lowest first, and the birefringence is their spread.", "Tensors have x along a and y in the plane of a and b, and a Born tensor is that of the atom at its site's listed position, with a row for each direction of the field. An element's sites are numbered in the structure's order.", "The structure's stability wasn't tested in HSE06.", "The remaining notes are on the crystal's structure and ground state.", "In our tests on oxides, the gap in r²SCAN with a U missed measured ones by 0.5 eV on average, and was about as often too wide as too narrow.", "r²SCAN+U can choose the wrong magnetic order, or give one to a crystal that really has none."], "structure": {"cell": {"a": 5.695, "b": 7.279, "c": 7.184, "beta": 113.67}, "sites": [["Na", "2e", 0.3763, 0.25, 0.805], ["Co", "2a", 0, 0, 0], ["H", "4f", 0.2974, 0.5904, 0.3777], ["H", "4f", 0.4244, 0.0715, 0.3065], ["S", "2e", 0.8522, 0.25, 0.3058], ["O", "2e", 0.1159, 0.25, 0.4557], ["O", "2e", 0.6688, 0.25, 0.4093], ["O", "4f", 0.2067, 0.5838, 0.8266], ["O", "4f", 0.3319, 0.5449, 0.2634], ["F", "2e", 0.1423, 0.25, 0.9887]], "relaxed_in": "r²SCAN+U (U = 2.3 eV on Co)", "starting_structure": "a measured one, of the deuterated compound, from the Crystallography Open Database"}, "values": {"electronic_permittivity": 2.35, "refractive_index": 1.53, "principal_refractive_indices": [1.514, 1.535, 1.554], "birefringence": 0.04, "reflectance_below_the_gap": 0.044, "electronic_polarisability_Å3_per_formula_unit": 10.1, "electronic_permittivity_tensor": [[2.34, 0, -0.06], [0, 2.36, 0], [-0.06, 0, 2.36]], "born_charges_e": [{"site": "Na", "mean": 1.16, "tensor": [[1.15, 0, 0.05], [0, 1.17, 0], [0.04, 0, 1.17]]}, {"site": "Co", "mean": 2.17, "tensor": [[1.99, -0.14, -0.06], [-0.19, 2.29, 0.3], [-0.18, 0.12, 2.22]]}, {"site": "H1", "mean": 0.58, "tensor": [[0.45, -0.13, -0.22], [-0.1, 0.58, 0.31], [-0.19, 0.36, 0.72]]}, {"site": "H2", "mean": 0.6, "tensor": [[0.76, 0.39, 0.18], [0.28, 0.71, 0.1], [0.12, 0.07, 0.33]]}, {"site": "S", "mean": 3.48, "tensor": [[3.58, 0, -0.53], [0, 3.41, 0], [-0.18, 0, 3.44]]}, {"site": "O1", "mean": -1.3, "tensor": [[-1.49, 0, -0.45], [0, -0.94, 0], [-0.51, 0, -1.48]]}, {"site": "O2", "mean": -1.72, "tensor": [[-2.31, 0, 0.65], [0, -1.33, 0], [0.63, 0, -1.53]]}, {"site": "O3", "mean": -1.47, "tensor": [[-1.17, -0.26, 0.35], [-0.21, -1.77, 0.71], [0.27, 0.61, -1.47]]}, {"site": "O4", "mean": -1.06, "tensor": [[-1.05, 0.19, -0.15], [0.12, -1.01, -0.14], [-0.13, -0.18, -1.11]]}, {"site": "F", "mean": -1.11, "tensor": [[-0.92, 0, 0.02], [0, -1.65, 0], [0.06, 0, -0.76]]}]}, "ground_state": {"method": "r²SCAN+U", "program": "dft", "energy_above_hull_meV_per_atom": 0, "magnetic_order": "antiferromagnetic"}, "run_times": {"this_property": ["HSE06 single point (56 atoms, 6 k-points, spin-polarised): 59 s on 16 vCPUs (AMD EPYC).", "HSE06 DFPT permittivity and Born charges with their ground state (56 atoms, 6 k-points, further k-points of its own for the field's response, spin-polarised): 6.9 min on 32 vCPUs (AMD EPYC).", "Together these used 3.9 vCPU-hours."]}}